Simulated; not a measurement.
{"formula": "C8H12Cl6CuN4S2", "space_group": "P-1", "property": "magnetic ground state among collinear orders", "method": {"name": "r²SCAN+rVV10", "program": "dft", "known_error": "On insulators without a U in our tests, it told rightly whether a magnet has a net moment or is an antiferromagnet in 124 of 135, missed measured ordered moments by 0.4 μB on average, and gave an order to 9 of 22 that really have none. Its competing phases and elements may have used any of our builds. Put on one zero, their energies agreed within 0.13 meV per atom in nine of ten, but about one magnetic run in fifty ended in another state."}, "notes": ["The moments are spins alone, and a site's is that within a sphere whose radius is about 0.4 of its atom's shortest bond.", "A label such as Cl1 counts that element's sites, in the structure's order.", "r²SCAN binds monovalent Cu in halides too weakly against divalent Cu and the metal, by 0.3 to 0.5 eV for each Cu atom in our tests against measurement. So it makes the real CuCl, CuBr and CuI unstable, and halides with less Cu too stable.", "Without a U, the gap in r²SCAN+rVV10 of a compound with moments on an open d shell can be several times too narrow."], "caution": "Some of these results are doubtful; see the notes after them.", "values": {"magnetic_order": "antiferromagnetic", "kind_of_order_is_decided_in_this_method": false, "net_moment_μB_per_formula_unit": 0.0, "site_moments_μB": {"Cu": [0.57, -0.57], "Cl1": [0.07, -0.07], "Cl2": [0.08, -0.08], "Cl4": [0.08, -0.08], "Cl6": [0.07, -0.07]}, "list_of_orders": [{"order": "spins opposed in all of the Cu–Cu pairs at 6.52 Å, none at 7.35 Å, none at 7.63 Å and all at 8.08 Å", "energy_meV_per_magnetic_atom": -0.3}, {"order": "spins opposed in all of the Cu–Cu pairs at 6.52 Å, none at 7.35 Å, all at 7.63 Å and all at 8.08 Å", "energy_meV_per_magnetic_atom": -0.3}, {"order": "spins opposed in all of the Cu–Cu pairs at 6.52 Å, none at 7.35 Å, none at 7.63 Å and none at 8.08 Å", "energy_meV_per_magnetic_atom": -0.3}, {"order": "the ground state's order (spins opposed in all of the Cu–Cu pairs at 6.52 Å, all at 7.35 Å, all at 7.63 Å and all at 8.08 Å)", "energy_meV_per_magnetic_atom": -0.3}, {"order": "parallel spins", "energy_meV_per_magnetic_atom": 0}]}, "structure": {"cell": {"a": 8.144, "b": 10.863, "c": 11.178, "alpha": 64.78, "beta": 78.72, "gamma": 85.35}, "sites": [["Cu", "2i", 0.2097, 0.2777, 0.2981], ["C", "2i", 0.0041, 0.7159, 0.3063], ["C", "2i", 0.1258, 0.6915, 0.3955], ["C", "2i", 0.2202, 0.5795, 0.4451], ["C", "2i", 0.2676, 0.755, 0.5188], ["C", "2i", 0.2993, 0.7675, 0.9263], ["C", "2i", 0.3272, 0.2568, 0.928], ["C", "2i", 0.459, 0.2066, 0.0108], ["C", "2i", 0.4672, 0.0825, 0.1118], ["N", "2i", 0.1529, 0.7891, 0.4391], ["N", "2i", 0.1683, 0.7063, 0.9241], ["N", "2i", 0.3149, 0.8328, 0.5696], ["N", "2i", 0.4064, 0.711, 0.0118], ["H", "2i", 0, 0.3703, 0.7185], ["H", "2i", 0.1346, 0.6114, 0.9965], ["H", "2i", 0.0979, 0.8834, 0.4071], ["H", "2i", 0.1197, 0.2606, 0.6509], ["H", "2i", 0.0954, 0.7542, 0.853], ["H", "2i", 0.2196, 0.1887, 0.9717], ["H", "2i", 0.2285, 0.4913, 0.4232], ["H", "2i", 0.273, 0.9304, 0.5433], ["H", "2i", 0.2887, 0.3607, 0.9108], ["H", "2i", 0.379, 0, 0.1494], ["H", "2i", 0.399, 0.6105, 0.0802], ["H", "2i", 0.4206, 0.8072, 0.6099], ["S", "2i", 0.3431, 0.5931, 0.5492], ["S", "2i", 0.3566, 0.9334, 0.8174], ["Cl", "2i", 0.0394, 0.4458, 0.1936], ["Cl", "2i", 0.0693, 0.1102, 0.2931], ["Cl", "2i", 0.0613, 0.8646, 0.148], ["Cl", "2i", 0.2779, 0.1541, 0.5002], ["Cl", "2i", 0.4047, 0.2628, 0.7611], ["Cl", "2i", 0.4454, 0.4043, 0.2192]], "relaxed_in": "r²SCAN+rVV10", "starting_structure": "a measured one from the Crystallography Open Database"}, "ground_state": {"method": "r²SCAN+rVV10", "program": "dft", "energy_above_hull_meV_per_atom": 183}, "notes_on_the_results": {"notes": ["By their coarse meshes of k-points, the list's energies can be several meV off.", "The lowest orders that were compared lie within 1 meV per magnetic atom of each other, so in this method the crystal would order only below about 10 K, if at all, unless other pairs of spins couple more strongly.", "The magnetic order is undecided, since the lowest states are too close to rank with confidence. One of them has a net moment of 1.0 μB per formula unit, and the values are for another. Spins are opposed in all of the Cu–Cu pairs at 6.52 Å and in all at 7.35 Å. The spins form alternating (010) layers, 4.4 to 5.5 Å apart. With its spins parallel, the net moment is 1.00 μB per formula unit, which counts the spin outside the spheres too.", "This is the lowest state found from 17 collinear starts. The list's distances and energies, per Cu, are from rougher runs with fewer k-points, on the structure relaxed from parallel spins. With the full k-points, and relaxed only where that promised a gain, this state lies 0.3 meV per Cu below parallel spins. Relaxing this order promised next to no gain, so its structure is the one to which the parallel start relaxed. The list leaves out further states, from −0.3 up."]}}